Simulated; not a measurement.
{"formula": "Sr3P6O6N8", "space_group": "P-3", "property": "electronic permittivity and Born charges", "method": {"name": "HSE06 perturbation theory, with the ions held, on the structure from r²SCAN", "program": "dft", "known_error": "In our tests of HSE06 on 19 crystals without moments, the electronic permittivity was typically 2% from the measured one, and at worst 35% too low."}, "notes": ["The indices and the reflectance, at normal incidence, hold well below the gap and above the vibrations, and the polarisability is by Clausius and Mossotti's relation. A single permittivity is a mean over directions, and the single index and the reflectance follow from the mean electronic permittivity. The principal indices are listed lowest first, and the birefringence is their spread.", "Tensors have x along a and y in the plane of a and b, and a Born tensor is that of the atom at its site's listed position, with a row for each direction of the field. An element's sites are numbered in the structure's order.", "The structure's stability wasn't tested in HSE06.", "The remaining notes are on the crystal's structure and ground state.", "The gap in r²SCAN is typically 20 to 30% too narrow, by our tests."], "structure": {"cell": {"a": 7.312, "c": 6.032}, "sites": [["Sr", "1a", 0, 0, 0], ["Sr", "2d", "1/3", "2/3", 0.1158], ["P", "6g", 0.1761, 0.3982, 0.6104], ["O", "6g", 0.074, 0.3641, 0.8387], ["N", "2d", "1/3", "2/3", 0.58], ["N", "6g", 0.0276, 0.3303, 0.3942]], "relaxed_in": "r²SCAN", "starting_structure": "a measured one from the Crystallography Open Database"}, "values": {"electronic_permittivity": 3.39, "refractive_index": 1.84, "principal_refractive_indices": [1.788, 1.867, 1.867], "birefringence": 0.079, "reflectance_below_the_gap": 0.088, "electronic_polarisability_Å3_per_formula_unit": 29.6, "electronic_permittivity_tensor": [[3.48, 0, 0], [0, 3.48, 0], [0, 0, 3.2]], "born_charges_e": [{"site": "Sr1", "mean": 2.69, "tensor": [[2.64, 0.15, 0], [-0.15, 2.64, 0], [0, 0, 2.77]]}, {"site": "Sr2", "mean": 2.66, "tensor": [[2.48, -0.04, 0], [0.04, 2.48, 0], [0, 0, 3.01]]}, {"site": "P", "mean": 3.67, "tensor": [[4.14, -0.18, 0.6], [-0.16, 3.81, 0.36], [-0.19, 0.12, 3.05]]}, {"site": "O", "mean": -1.85, "tensor": [[-1.59, -0.01, 0.24], [-0.12, -1.65, 0.14], [0.28, 0.11, -2.31]]}, {"site": "N1", "mean": -2.54, "tensor": [[-3.13, -0.06, 0], [0.06, -3.13, 0], [0, 0, -1.37]]}, {"site": "N2", "mean": -2.3, "tensor": [[-2.9, -0.89, -0.76], [-0.83, -2.26, -0.34], [-0.38, -0.27, -1.75]]}]}, "ground_state": {"method": "r²SCAN", "program": "dft", "energy_above_hull_meV_per_atom": 0, "magnetic_order": "none"}, "notes_on_the_results": {"notes": ["The field's k-mesh was a little too coarse. So the response is corrected by two thirds of the change that r²SCAN shows from that mesh to a converged one, since HSE06's electronic permittivity changed by about that share in our tests. Uncorrected, its mean is 3.36."]}, "run_times": {"this_property": ["HSE06 single point (23 atoms, 9 k-points): 20 s on 16 vCPUs (AMD EPYC).", "HSE06 DFPT permittivity and Born charges with their ground state (23 atoms, 9 k-points): 13 min on 16 vCPUs (Intel Xeon).", "r²SCAN DFPT permittivity and Born charges with their ground state, 2 runs (23 atoms): 31 s (9 k-points) and 64 s (4×4×4 k-mesh) on 16 vCPUs (AMD EPYC).", "Together these used 4.0 vCPU-hours."]}}